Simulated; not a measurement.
{"formula": "Ba2SrBiO6", "space_group": "P2_1/c", "property": "relaxed structure and formation energy", "method": {"name": "r²SCAN", "program": "dft", "known_error": "On oxides and halides in our tests, it missed measured formation enthalpies by 0.07 eV per atom and volumes by 1% on average. Its competing phases and elements may have used any of our builds. Put on one zero, their energies agreed within 0.13 meV per atom in nine of ten, but about one magnetic run in fifty ended in another state."}, "notes": ["A learned potential took the relaxation's first steps, and DFT finished it. No distortion of lower symmetry was looked for, except any that an order of spins or orbitals brings, so the crystal may be unstable against one.", "The values with spin–orbit coupling rest on a further run, with no atom moved and the spins started along c. All the others leave it out. In our tests on four compounds of Pb, formation energies lay 0.12 eV per atom below measured enthalpies on average without the coupling, and 0.03 below with it.", "The hull is built from a list of measured and predicted phases of these elements, in the same method. Most of those were relaxed by a learned potential and then loosely by DFT, which in a few left the potential's cell as it was.", "Without spin–orbit coupling, which lowers free atoms of Tl, Pb, Bi and Po, the cohesive energy is too high.", "The states at the Fermi level are averaged over about 0.1 eV.", "A label such as O1 counts that element's sites, in the structure's order.", "The formation energy is relative to bcc Ba, fcc Sr (ferromagnetic in r²SCAN, unlike the real metal; the moments lower that metal by about 8 meV per Sr atom), rhombohedral Bi and O₂ molecules.", "Our list of phases has no other structure of this formula, so none was compared.", "r²SCAN can give a metal moments that are too large, or that the real one lacks, and can choose the wrong order."], "caution": "Some of these results are doubtful; see the notes after them.", "structure": {"cell": {"a": 6.223, "b": 6.305, "c": 10.778, "beta": 125.1}, "sites": [["Ba", "4e", 0.2602, 0.0357, 0.7491], ["Sr", "2a", 0, 0, 0], ["Bi", "2d", 0.5, 0, 0.5], ["O", "4e", 0.1857, 0.0297, 0.2703], ["O", "4e", 0.2756, 0.6972, 0.0408], ["O", "4e", 0.356, 0.2351, 0.05]], "relaxed_in": "r²SCAN", "before_relaxation": {"source": "a calculated one from the Alexandria database", "space_group": "P2_1/c", "cell": {"a": 6.309, "b": 6.387, "c": 10.919, "beta": 125.01}, "sites": [["Ba", "4e", 0.2621, 0.0362, 0.7498], ["Sr", "2a", 0, 0, 0], ["Bi", "2d", 0.5, 0, 0.5], ["O", "4e", 0.1816, 0.0313, 0.2696], ["O", "4e", 0.2791, 0.7007, 0.0436], ["O", "4e", 0.356, 0.2352, 0.0525]]}}, "values": {"formation_energy_eV_per_atom": -2.189, "energy_above_hull_meV_per_atom": 62, "cohesive_energy_eV_per_atom": 4.71, "band_gap_eV": 0.0, "states_at_fermi_level_per_eV_per_atom": 0.43, "unenhanced_sommerfeld_coefficient_mJ_per_K2_per_mol_of_atoms": 1.02, "density_g_per_cm3": 6.4, "volume_Å3_per_atom": 17.3, "magnetic_order": "ferromagnetic", "kind_of_order_is_decided_in_this_method": false, "net_moment_μB_per_formula_unit": 1.0, "formation_energy_with_spin_orbit_eV_per_atom": -2.143, "band_gap_with_spin_orbit_eV": 0.0, "states_at_fermi_level_with_spin_orbit_per_eV_per_atom": 0.44, "dimensions_of_bonding": 3, "is_polar": false, "nearest_neighbours_Å": {"Bi–O": 2.1, "Sr–O": 2.43, "Ba–O": 2.69}, "neighbours": {"Ba": "8 O at 2.69 to 3.20 Å [2 more O at 3.60 to 3.62 Å]", "Sr": "6 O (2 at 2.43 and 4 at 2.45 Å) [SrO₆ octahedron, angles 87 to 93°]", "Bi": "6 O (4 at 2.10 and 2 at 2.11 Å) [BiO₆ octahedron]", "O1": "1 Bi at 2.10 Å, 1 Sr at 2.45 Å and 2 Ba at 2.69 and 2.81 Å", "O2": "1 Bi at 2.10 Å, 1 Sr at 2.43 Å and 3 Ba (1 at 2.73, 1 at 2.96 and 1 at 3.15 Å)", "O3": "1 Bi at 2.11 Å, 1 Sr at 2.45 Å and 3 Ba (1 at 2.71, 1 at 2.92 and 1 at 3.20 Å)"}, "shortest_distances_of_other_pairs_Å": {"Ba–Sr": 3.66, "Ba–Bi": 3.67}, "lowest_mixture_of_other_formulas": [{"formula": "Ba3SrBi2O9", "space_group": "C2", "share_of_atoms": 0.75, "formation_energy_eV_per_atom": -2.187, "structure_is_from": "our own calculations"}, {"formula": "BaO2", "space_group": "I4/mmm", "share_of_atoms": 0.15, "formation_energy_eV_per_atom": -2.087, "structure_is_from": "the Materials Project"}, {"formula": "SrO", "space_group": "Fm-3m", "share_of_atoms": 0.1, "formation_energy_eV_per_atom": -2.976, "structure_is_from": "the Materials Project"}], "energy_above_that_mixture_meV_per_atom": 62}, "notes_on_the_results": {"notes": ["Through its 8 O, Ba shares faces with 1 Sr and 1 Bi, edges with 4 Ba, 2 Sr and 2 Bi, and corners with 6 Ba, 1 Sr and 1 Bi. Through its 6 O, Sr shares faces with 2 Ba, edges with 4 Ba, and corners with 2 Ba and 6 Bi. Through its 6 O, Bi shares faces with 2 Ba, edges with 4 Ba, and corners with 2 Ba and 6 Sr.", "The magnetic order is undecided, since the lowest states are too close to rank with confidence.", "The crystal's carriers and moments are those of holes in its anions' p bands. A functional without exact exchange spreads such holes too far, and so can a hybrid on the same symmetric structure. A real crystal would probably trap them, on single anions or in bonds between two, and not be a magnetic metal."]}, "run_times": {"relaxation_and_ground_state": ["The learned potential PET-MAD, first guess at the structure, which DFT may not use (20 atoms): 14 s on 4 vCPUs (AMD EPYC).", "r²SCAN single point (20 atoms, 36 k-points, spin-polarised): 25 s on 4 vCPUs (AMD EPYC).", "r²SCAN single point, 21 runs: from 7 s (20 atoms, 90 k-points, light settings) to 54 s (20 atoms, 90 k-points, spin-polarised, light settings) on 16 vCPUs, summing to 8.8 min.", "r²SCAN relaxation (20 atoms, 120 k-points, spin-polarised, 5 steps): 44 s on 16 vCPUs (AMD EPYC).", "r²SCAN single point with band energies, 2 runs (20 atoms, 240 k-points, spin-polarised): 32 s (bands at 20 k-points) and 61 s (bands at 209 k-points) on 16 vCPUs (AMD EPYC).", "r²SCAN single point with density of states (20 atoms, 60 k-points, 480-point k-mesh for the density of states, spin-polarised): 25 s on 16 vCPUs (AMD EPYC).", "r²SCAN+SOC single point with density of states (20 atoms, 60 k-points, 480-point k-mesh for the density of states): 2.1 min on 16 vCPUs (AMD EPYC).", "Together these used 3.7 vCPU-hours."]}}